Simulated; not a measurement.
{"formula": "Y7BiSe5", "space_group": "Cmcm", "property": "electric field gradients and quadrupole couplings", "method": {"name": "r²SCAN+rVV10", "program": "dft", "known_error": "In our tests on 74 crystals, none a known magnet or with a U, 83 quadrupole couplings lay typically 10% from the measured ones, but small ones can be far off, and in four salts with nearly degenerate d orbitals Fe's Mössbauer splittings were mostly 1.6 to 3 times too large."}, "notes": ["The gradients are for atoms at rest. Vzz is the tensor's principal value of largest size. A coupling is the size of eQVzz/h, for the isotope's tabulated quadrupole moment Q (Stone, IAEA, INDC(NDS)-0833, 2021, and for Bi arXiv:2503.19488). A site's number counts its element's sites in the structure's order. The gradients are calculated with harder PAW data than usual, which can change the gradients at elements other than Bi by about a tenth.", "Spin–orbit coupling is left out, which can move the gradients at and beside Bi. In our tests it moved some heavy elements' by next to nothing, and Bi's in Bi₂Se₃ by over half.", "The gradients are those of the magnetic state, whose order, uneven filling of the orbitals or slight distortion can give a site a gradient or an asymmetry that the structure's symmetry forbids. Where it makes a site's atoms differ, the largest is given. An NQR line leaves out the hyperfine field of that order, which would split it."], "caution": "Some of these results are doubtful; see the notes after them.", "values": {"sites": {"Y1": {"Vzz_1e21_V_per_m2": 2.69, "asymmetry": 0.57}, "Y2": {"Vzz_1e21_V_per_m2": 3.83, "asymmetry": 0.02}, "Y3": {"Vzz_1e21_V_per_m2": -2.58, "asymmetry": 0.18}, "Y4": {"Vzz_1e21_V_per_m2": -2.25, "asymmetry": 0.0}, "Bi": {"Vzz_1e21_V_per_m2": -29.5, "asymmetry": 0.83, "Vzz_axis": "along a", "isotope": "209Bi", "quadrupole_coupling_size_MHz": 301, "highest_NQR_line_MHz": 47.2}, "Se1": {"Vzz_1e21_V_per_m2": 3.05, "asymmetry": 0.25}, "Se2": {"Vzz_1e21_V_per_m2": -1.57, "asymmetry": 0.09}, "Se3": {"Vzz_1e21_V_per_m2": -3.04, "asymmetry": 0.21}}}, "structure": {"cell": {"a": 4.079, "b": 13.358, "c": 24.143}, "sites": [["Y", "4c", 0, 0.4814, 0.25], ["Y", "8f", 0, 0.0968, 0.6171], ["Y", "8f", 0, 0.1832, 0.1764], ["Y", "8f", 0, 0.3611, 0.5367], ["Bi", "4c", 0, 0.8075, 0.25], ["Se", "4a", 0, 0, 0], ["Se", "8f", 0, 0.2759, 0.0708], ["Se", "8f", 0, 0.4528, 0.6405]], "relaxed_in": "r²SCAN+rVV10", "starting_structure": "a calculated one from the Alexandria database"}, "ground_state": {"method": "r²SCAN+rVV10", "program": "dft", "energy_above_hull_meV_per_atom": 1, "magnetic_order": "ferromagnetic", "kind_of_order_is_decided_in_this_method": false}, "notes_on_the_results": {"notes": ["By Löwdin's projections, Bi's p orbital along the axis of Vzz holds 1.31 electrons, and the two across it 1.27 each on average. These counts move charge from anions to cations, so they compare only between sites with like neighbours, and to about 0.03 electron. In our tests an imbalance of under 0.2 electron followed the gradient poorly.", "At Y1, Y2, Y3, Y4, Se1, Se2 and Se3, a coarser mesh of k-points may change the gradient by up to a quarter, or by 0.04 × 10²¹ V/m² where it is small.", "Where the asymmetry is near 1, Vzz's sign and axis say little.", "The remaining notes are on the crystal's structure and ground state.", "The magnetic order is undecided, since the lowest states are too close to rank with confidence. DFT often gives a metal weak moments that the real one lacks, so this one's may not be real."]}, "run_times": {"this_property": ["r²SCAN+rVV10 single point with electric field gradients, 2 runs (26 atoms, spin-polarised, 800 eV cutoff): 5.7 min (80 k-points) and 26 min (216 k-points) on 16 vCPUs (Intel Xeon).", "r²SCAN+rVV10 single point (26 atoms, 160 k-points, spin-polarised): 4.6 min on 16 vCPUs (Intel Xeon).", "Together these used 9.6 vCPU-hours."]}}